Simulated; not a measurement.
{"formula": "La3FeWO6S3", "space_group": "P6_3/m", "property": "orbital make-up of the electronic states", "method": {"name": "r²SCAN, with Löwdin's projections of the states", "program": "our DFT code", "known_error": "In our tests on 61 crystals, our DFT code and VASP agreed within 0.05 eV on a centre and 1 point on a share nine times in ten, but another choice of orbitals often changes a share by 10 to 60% of itself, and typically moves a centre by 0.1 eV, or by 0.3 for an early metal's d and 0.7 for a metal's p."}, "notes": ["Our DFT code projects the states on free atoms' orbitals, made orthogonal by Löwdin's method, and our own script averages over energy, so counts and shares are approximate.", "A shell's centre is the mean energy of the middle 80% of its filled states, over all its element's atoms, and its marks are the means around their 10% and 90% points. Its count includes its share of the bonds, so a formally empty shell has one too.", "What a shell has below the lowest energy that is counted, as in the 2s bands of N, O and F, is left out, so its count can be short.", "Energies are from the valence-band top, and states are counted down to −12 eV. A shell may have gaps between its marks, so its centre is a mean and needn't be a level. Weight in a distant band can pull a mark far out, and the centre too.", "The shares of the highest filled and the lowest empty state are means over any states that are degenerate with them. Those within 0.3 eV can differ, since a flatter band nearby can outweigh that state.", "The rest of the states lies in shells that aren't named, such as most elements' outer s, or in no orbital, as between the atoms. Most metals' empty p shells aren't projected on, so their neighbours' counts and shares take in part of that weight.", "The d shell of La is wide enough to take in part of the neighbours' states, so its weight in the filled states can be too high.", "The f shell of La is empty in the free atom, so its count is mixed in from other states, and its weight in the filled states depends much on the projection.", "These states are calculated without spin–orbit coupling, which would split W 5d.", "The remaining notes are on the crystal's structure and ground state.", "r²SCAN can choose the wrong magnetic order, or give one to a crystal that really has none."], "caution": "The crystal's structure or ground state is in some doubt; see the notes after the results.", "values": {"filled_shells": {"La 5d": {"electrons_per_atom": 1.2, "centre_eV": -3.61, "lower_mark_eV": -6.3, "upper_mark_eV": -1.4}, "La 4f": {"electrons_per_atom": 0.2, "centre_eV": -2.51, "lower_mark_eV": -4.9, "upper_mark_eV": -0.8}, "Fe 3d": {"electrons_per_atom": 6.2, "centre_eV": -4.15, "lower_mark_eV": -5.3, "upper_mark_eV": -1.4}, "W 5d": {"electrons_per_atom": 3.0, "centre_eV": -5.48, "lower_mark_eV": -5.9, "upper_mark_eV": -4.2}, "O 2p": {"electrons_per_atom": 4.8, "centre_eV": -3.39, "lower_mark_eV": -5.6, "upper_mark_eV": -1.8}, "S 3p": {"electrons_per_atom": 4.7, "centre_eV": -2.29, "lower_mark_eV": -4.8, "upper_mark_eV": -0.4}}, "shares_within_0.3_eV_of_the_valence_band_top_percent": {"S 3p": 66, "Fe 3d": 19, "La 5d": 5, "O 2p": 5, "La 4f": 2, "the rest": 3}, "shares_within_0.3_eV_of_the_conduction_band_bottom_percent": {"Fe 3d": 78, "S 3p": 14, "La 5d": 2, "O 2p": 1, "La 4f": 1, "the rest": 3}, "shares_of_the_highest_filled_state_percent": {"S 3p": 67, "Fe 3d": 17, "O 2p": 6, "La 5d": 4, "La 4f": 2, "the rest": 3}, "shares_of_the_lowest_empty_state_percent": {"Fe 3d": 82, "S 3p": 10, "La 5d": 3, "La 4f": 1, "O 2p": 1, "the rest": 3}}, "structure": {"cell": {"a": 9.465, "c": 5.545}, "sites": [["La", "6h", 0.4082, 0.089, 0.25], ["Fe", "2b", 0, 0, 0], ["W", "2c", "1/3", "2/3", 0.25], ["O", "12i", 0.1633, 0.5285, 0.0262], ["S", "6h", 0.045, 0.8171, 0.25]], "relaxed_in": "r²SCAN", "starting_structure": "a calculated one from the Open Quantum Materials Database"}, "ground_state": {"method": "r²SCAN", "program": "our DFT code", "energy_above_hull_meV_per_atom": 0, "magnetic_order": "antiferromagnetic"}, "notes_on_the_results": {"notes": ["The remaining notes are on the crystal's structure and ground state.", "Without a U, the gap in r²SCAN of a compound with moments on an open d shell can be several times too narrow."]}, "run_times": {"this_property": ["Our DFT code, r²SCAN single point with density of states (28 atoms, 45 k-points, 490-point k-mesh for the density of states, spin-polarised): 1.9 min on 16 vCPUs (AMD EPYC)."]}}